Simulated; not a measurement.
{"formula": "Ba2HfZrO6", "space_group": "Fm-3m", "property": "electric field gradients and quadrupole couplings", "method": {"name": "r²SCAN", "program": "dft", "known_error": "In our tests on 74 crystals, 83 quadrupole couplings of various elements lay typically 10% from the measured ones, and within 25% four times in five, though small ones can be far off."}, "notes": ["The gradients are for atoms at rest. Vzz is the tensor's principal value of largest size. A coupling is the size of eQVzz/h, for the isotope's tabulated quadrupole moment Q (Stone, IAEA, INDC(NDS)-0833, 2021).", "Spin–orbit coupling is left out, which can move the gradients at and beside Hf. In our tests it moved some heavy elements' by next to nothing, and Bi's in Bi₂Se₃ by over half.", "The remaining notes are on the crystal's structure and ground state.", "The gap in r²SCAN is typically 20 to 30% too narrow, by our tests."], "structure": {"cell": {"a": 8.382}, "sites": [["Ba", "8c", 0.25, 0.25, 0.25], ["Hf", "4a", 0, 0, 0], ["Zr", "4b", 0.5, 0.5, 0.5], ["O", "24e", 0.2491, 0, 0]], "relaxed_in": "r²SCAN", "starting_structure": "a calculated one from the Alexandria database"}, "values": {"sites": {"Ba": {"Vzz_1e21_V_per_m2": 0.0}, "Hf": {"Vzz_1e21_V_per_m2": 0.0}, "Zr": {"Vzz_1e21_V_per_m2": 0.0}, "O": {"Vzz_1e21_V_per_m2": -0.63, "asymmetry": 0.0, "Vzz_axis": "along ⟨100⟩ (along its bonds to Hf and Zr)", "isotope": "17O", "quadrupole_coupling_size_MHz": 0.393, "highest_NQR_line_MHz": 0.118}}}, "ground_state": {"method": "r²SCAN", "program": "dft", "energy_above_hull_meV_per_atom": 0, "magnetic_order": "none"}, "notes_on_the_results": {"notes": ["Among the atoms of O, Vzz lies along 3 different directions.", "By Löwdin's projections, O's p orbital along the axis of Vzz holds 1.66 electrons, and the two across it 1.67 each on average. These counts move charge from anions to cations, so they compare only between sites with like neighbours, and to about 0.03 electron. In our tests an imbalance of under 0.2 electron followed the gradient poorly."]}, "run_times": {"this_property": ["r²SCAN single point with electric field gradients (10 atoms, 7×7×7 k-mesh): 8 s on 4 vCPUs (AMD EPYC).", "r²SCAN single point (10 atoms, 7×7×7 k-mesh): 7 s on 4 vCPUs (AMD EPYC).", "Together these used 60 vCPU-seconds."]}}